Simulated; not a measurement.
{"conductor": "Ir (fcc)", "space_group": "Fm-3m (225)", "shape": "a free-standing (111) film", "atoms_in_the_bare_cut's_repeat": "Ir6", "nominal_thickness_nm_at_r²SCAN's_lattice": 1.33, "series": ["The (111) films of Ir (fcc)"], "about": "The ballistic conductance counts the channels that are open along the current, with the atoms at rest. It's the most that this perfect periodic structure could pass, with ideal contacts, and isn't a resistivity: a real line conducts far less once it's longer than a mean free path, and roughness can scatter its surface's states most.", "method": "Plane-wave PAW DFT in VASP, in r²SCAN, PBEsol, RPBE and PBEsol+SOC, at 450 eV, with the datasets Ir, about 15 Å of vacuum and no dipole correction. The structure is r²SCAN's, and in PBEsol and RPBE it's scaled evenly to that method's own bulk volume, without being relaxed again. PBEsol+SOC adds spin–orbit coupling to PBEsol's converged potential, without further self-consistency. The self-consistent run, which gives the work function, has a Gaussian smearing of 0.06 eV, and k-points that span 60 Å or more. In its fixed potential we took the bands and their slopes at 1254 k-points in r²SCAN, on a mesh that is 3 times as fine near the Fermi level. Our own script then continued each level linearly across its cell of that mesh, found the chemical potential at 300 K, and averaged the number of open channels over the electrons' energies. The bulk's values are calculated likewise, along the same direction. The nominal thickness is that of a layer that holds the conductor's atoms at the bulk's mean volume for an atom. The excess energy is at 0 K, over as much of the bulk crystal as its atoms make. 1 fΩ m² is 10⁻¹⁵ Ω m², and one quantum is 77.5 µS.", "structure_found_by": "It's a flat cut through the crystal. It keeps r²SCAN's bulk lattice along its plane, in the shortest repeat. PBEsol relaxed all its atoms, both as cut and from a shaken start with no symmetry. The shaken one ended no lower, to within 4 meV, so r²SCAN then relaxed the other. Longer repeats and other packings weren't searched, so it needn't be the lowest form, and a real film might reconstruct or break up. r²SCAN's relaxation has 0.1 eV of smearing, and k-points that span 40 Å or more. With those it also tried a start with parallel moments and one with mixed signs. No moment of 0.1 μB stayed that lowers the cell by 3 meV, so the final runs start with no spin.", "tests": "Our sums gave free electrons' exact conductance within 1% in one, two and three dimensions, but they can miscount at a node or a small gap, usually upwards, unless the mesh there is very fine. Several metals' bulk conductances are within about 1% of those that a second code, our DFT code, gave by another method, and CoSi's and CuAl2's within 3%. A finer mesh moved most tested bulks' by at most about 1%. In seven films, of Cu, Ru, Mo, NiAl, MoP, CoSi and NbAs, a cutoff of 600 eV, 5 Å more vacuum, denser k-points or a finer mesh for the bands moved r²SCAN's conductance by at most 1.1%, its excess energy by 0.4% and its work function by 0.03 eV (0.7%). ", "lab_check": "The conductance hasn't been checked against measurements. The work functions missed our check, on 24 clean faces of ten elements, in films of 1.5 nm or more, against Derry, Kern and Worth's recommended values (as arXiv:1902.07811 quotes them). On average r²SCAN's were 0.28 eV (5.9%) off, PBEsol's 0.20 eV (4.2%) and RPBE's 0.41 eV (8.7%), mostly too low, where our mark was 5%. Their changes between faces were 38 to 43% off, against a mark of 35%, though about 89% had the right sign.", "results": {"r²SCAN": {"ballistic_conductance_along": {"[10-1]": {"in_quanta_of_2e2_over_h_per_nm_of_width": 31.4, "per_area_of_the_cross_section_per_fOhm_m2": 1.82, "the_bulk's_per_fOhm_m2": 2.01, "over_the_bulk's": 0.908, "quanta_with_the_chemical_potential_shifted_by_eV": {"-0.2": 32.0, "-0.1": 32.0, "+0.1": 30.8, "+0.2": 29.6}, "conductivity_over_the_bulk's_if_all_states_had_one_lifetime": 0.713}, "[1-21]": {"in_quanta_of_2e2_over_h_per_nm_of_width": 30.3, "per_area_of_the_cross_section_per_fOhm_m2": 1.76, "the_bulk's_per_fOhm_m2": 1.99, "over_the_bulk's": 0.885, "quanta_with_the_chemical_potential_shifted_by_eV": {"-0.2": 31.0, "-0.1": 31.0, "+0.1": 29.6, "+0.2": 28.3}, "conductivity_over_the_bulk's_if_all_states_had_one_lifetime": 0.713}}, "density_of_states_at_the_chemical_potential_per_eV_and_atom_of_the_conductor": 1.08, "the_bulk's_density_of_states": 0.876, "work_function_eV": 5.53, "excess_energy_eV_per_atom": 0.336, "excess_energy_per_nominal_surface_J_m2": 2.51}, "PBEsol": {"lengths_scaled_by": 0.9951, "ballistic_conductance_along": {"[10-1]": {"in_quanta_of_2e2_over_h_per_nm_of_width": 31.4, "per_area_of_the_cross_section_per_fOhm_m2": 1.83, "the_bulk's_per_fOhm_m2": 2.04, "over_the_bulk's": 0.898, "quanta_with_the_chemical_potential_shifted_by_eV": {"-0.2": 31.9, "-0.1": 32.1, "+0.1": 30.9, "+0.2": 29.7}, "conductivity_over_the_bulk's_if_all_states_had_one_lifetime": 0.692}, "[1-21]": {"in_quanta_of_2e2_over_h_per_nm_of_width": 30.4, "per_area_of_the_cross_section_per_fOhm_m2": 1.77, "the_bulk's_per_fOhm_m2": 2.02, "over_the_bulk's": 0.877, "quanta_with_the_chemical_potential_shifted_by_eV": {"-0.2": 30.9, "-0.1": 31.2, "+0.1": 29.7, "+0.2": 28.4}, "conductivity_over_the_bulk's_if_all_states_had_one_lifetime": 0.692}}, "density_of_states_at_the_chemical_potential_per_eV_and_atom_of_the_conductor": 1.12, "the_bulk's_density_of_states": 0.895, "work_function_eV": 5.66, "excess_energy_eV_per_atom": 0.355, "excess_energy_per_nominal_surface_J_m2": 2.69}, "RPBE": {"lengths_scaled_by": 1.0091, "ballistic_conductance_along": {"[10-1]": {"in_quanta_of_2e2_over_h_per_nm_of_width": 31.0, "per_area_of_the_cross_section_per_fOhm_m2": 1.78, "the_bulk's_per_fOhm_m2": 1.99, "over_the_bulk's": 0.895, "quanta_with_the_chemical_potential_shifted_by_eV": {"-0.2": 31.8, "-0.1": 31.9, "+0.1": 30.7, "+0.2": 29.1}, "conductivity_over_the_bulk's_if_all_states_had_one_lifetime": 0.695}, "[1-21]": {"in_quanta_of_2e2_over_h_per_nm_of_width": 30.0, "per_area_of_the_cross_section_per_fOhm_m2": 1.72, "the_bulk's_per_fOhm_m2": 1.98, "over_the_bulk's": 0.873, "quanta_with_the_chemical_potential_shifted_by_eV": {"-0.2": 30.8, "-0.1": 31.0, "+0.1": 29.5, "+0.2": 27.9}, "conductivity_over_the_bulk's_if_all_states_had_one_lifetime": 0.695}}, "density_of_states_at_the_chemical_potential_per_eV_and_atom_of_the_conductor": 1.2, "the_bulk's_density_of_states": 0.967, "work_function_eV": 5.34, "excess_energy_eV_per_atom": 0.284, "excess_energy_per_nominal_surface_J_m2": 2.09}, "PBEsol+SOC": {"lengths_scaled_by": 0.9951, "ballistic_conductance_along": {"[10-1]": {"in_quanta_of_2e2_over_h_per_nm_of_width": 29.1, "per_area_of_the_cross_section_per_fOhm_m2": 1.7, "the_bulk's_per_fOhm_m2": 1.94, "over_the_bulk's": 0.875, "quanta_with_the_chemical_potential_shifted_by_eV": {"-0.2": 29.5, "-0.1": 29.7, "+0.1": 28.5, "+0.2": 27.7}, "conductivity_over_the_bulk's_if_all_states_had_one_lifetime": 0.651}, "[1-21]": {"in_quanta_of_2e2_over_h_per_nm_of_width": 28.0, "per_area_of_the_cross_section_per_fOhm_m2": 1.63, "the_bulk's_per_fOhm_m2": 1.92, "over_the_bulk's": 0.851, "quanta_with_the_chemical_potential_shifted_by_eV": {"-0.2": 28.4, "-0.1": 28.7, "+0.1": 27.3, "+0.2": 26.4}, "conductivity_over_the_bulk's_if_all_states_had_one_lifetime": 0.651}}, "density_of_states_at_the_chemical_potential_per_eV_and_atom_of_the_conductor": 1.11, "the_bulk's_density_of_states": 0.91}}, "agreement_on_the_conductance_per_area": {"[10-1]": {"range_across_methods_as_percent_of_their_mean": 8, "it_is": "below the bulk's in every method"}, "[1-21]": {"range_across_methods_as_percent_of_their_mean": 8, "it_is": "below the bulk's in every method"}}, "inside_the_film": {"about": "In r²SCAN. The shares of the conductance along [10-1] weigh each state by its projections on the atoms' spheres, which favour d orbitals.", "layers": 6, "spacings_of_the_top_layers_in_the_bulk_and_here_A": [[2.224, 2.175], [2.224, 2.211], [2.224, 2.242]], "percent_of_the_conductance_by_layer_from_the_top": [["Ir", 19.4], ["Ir", 16.4], ["Ir", 14.2], ["Ir", 14.2], ["Ir", 16.4], ["Ir", 19.5]]}, "structure_in_r²SCAN": {"repeat_A": [[2.724, 0.0, 0.0], [1.362, 2.3591, 0.0]], "currents'_directions": {"[10-1]": [1.0, 0.0, 0.0], "[1-21]": [0.0, -1.0, 0.0]}, "atoms_A": [["Ir", 2.724, 1.573, 7.542], ["Ir", 1.362, 0.786, 9.718], ["Ir", 0.0, 0.0, 11.929], ["Ir", 2.724, 1.573, 14.171], ["Ir", 1.362, 0.786, 16.382], ["Ir", 0.0, 0.0, 18.558]]}, "run_times": ["r²SCAN relaxation of a bulk crystal, in VASP, 2 runs (1 atoms): 13 to 29 s each on 16 vCPUs (AMD EPYC).", "r²SCAN bands of a bulk crystal, in VASP (1 atoms): 200 s on 16 vCPUs (AMD EPYC).", "PBEsol relaxation of a bulk crystal, in VASP, 2 runs (1 atoms): 6 to 26 s each on 16 vCPUs (AMD EPYC).", "PBEsol bands of a bulk crystal, in VASP (1 atoms): 95 s on 16 vCPUs (AMD EPYC).", "RPBE relaxation of a bulk crystal, in VASP, 2 runs (1 atoms): 7 to 15 s each on 16 vCPUs (AMD EPYC).", "RPBE bands of a bulk crystal, in VASP (1 atoms): 379 s on 16 vCPUs (AMD EPYC).", "PBEsol bands with spin–orbit coupling of a bulk crystal, in VASP (1 atoms): 740 s on 16 vCPUs (AMD EPYC).", "PBEsol relaxation of a film, in VASP, 2 runs (6 atoms): 71 to 227 s each on 16 vCPUs (AMD EPYC).", "r²SCAN relaxation of a film, in VASP (6 atoms): 198 s on 16 vCPUs (AMD EPYC).", "r²SCAN single point of a film, in VASP, 2 runs (6 atoms): 435 to 500 s each on 16 vCPUs (AMD EPYC, Intel Xeon).", "r²SCAN bands of a film, in VASP (6 atoms): 1,550 s on 16 vCPUs (AMD EPYC).", "r²SCAN single point of a bulk crystal, in VASP (1 atoms): 42 s on 16 vCPUs (AMD EPYC).", "PBEsol bands of a film, in VASP (6 atoms): 556 s on 16 vCPUs (AMD EPYC).", "PBEsol single point of a bulk crystal, in VASP (1 atoms): 28 s on 16 vCPUs (Intel Xeon).", "RPBE bands of a film, in VASP (6 atoms): 665 s on 16 vCPUs (AMD EPYC).", "RPBE single point of a bulk crystal, in VASP (1 atoms): 20 s on 16 vCPUs (Intel Xeon).", "PBEsol bands with spin–orbit coupling of a film, in VASP (6 atoms): 2,665 s on 16 vCPUs (AMD EPYC)."]}